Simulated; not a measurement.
{"material": "AlN with Zn on 37.5% of the cation sites and Mo on 12.5% of the cation sites, stress-free", "wanted": "its permittivity, stiffness and piezoelectric constants", "series": ["AlN with 3n Zn on cation sites and n Mo on cation sites, in a cell of 48 formula units, stress-free: the number n changes"], "method": "Plane-wave PAW DFT in our DFT code, at 0 K, in a neutral periodic cell of 48 formula units, Al24Zn18Mo6N48, with a smooth cutoff centred at 570 eV (510 in HSE06). Structures were searched with the learned potential PET-MAD, and relaxed on the forces of r²SCAN+rVV10. The cations are in one fixed quasi-random arrangement. The cell's a and c are relaxed, and it keeps its hexagonal shape. Values in r²SCAN, PBEsol, LDA and HSE06 are each relaxed again in that functional, on its own lattice. Gaps are between the last filled and the first empty level on four k-points that include Γ, after a search for lower electronic states. Optical permittivities and Born charges are by perturbation theory, on k-points that our DFT code refines. The ions' harmonic response, the stiffness and the Berry phases are by finite differences on the k-point (¼, ¼, ¼), and in HSE06 on those four points.", "definitions": "Permittivities are relative and at fixed strain, stiffnesses are at fixed field, and piezoelectric constants are the proper ones. All are those of one domain, with no part from moving walls, hopping defects or a change of phase. Axis 3 is c, from a cation to the anion that it bonds along c, and the tensors are averaged about it. d33f = e33/C33 and e31f = e31 − e33·C13/C33 are a clamped film's, kt² = e33²/(e33² + ε₀·ε33·C33), and the sound speed is the longitudinal one at open circuit. The effective polar frequency is that at which one vibration with all the Born charges' strength would give the ions' part of the permittivity. The shifts are means along axis 3, for a field or a strain along it, and linearity is tested only there. Coordinations are Hoppe's effective ones.", "known_errors": ["Mean errors of r²SCAN+rVV10 against measurements at room temperature, with marks that were set beforehand: undoped wurtzites' stiffness, 5% on 15 values (mark 10%); undoped wurtzites' piezoelectric constants, 17% on 6 values (mark 20%); undoped wurtzites' static permittivity, 8% on 5 values (mark 15%); AlScN's stiffness, 5% on 14 values (mark 10%) and 8% on 6 changes with doping (mark 50%); AlScN's piezoelectric constants e, 10% on 11 values (mark 20%) and 22% on 2 changes with doping (mark 50%); AlScN's piezoelectric constants d, 13% on 7 values (mark 30%); d33 in wurtzite alloys other than AlScN, 57% on 4 values (mark 30%), which misses; their gain in d33, 37% on 6 changes with doping (mark 50%); AlN alloys' coupling, 36% on 7 values (mark 30%) and 65% on 2 changes with doping (mark 50%), which misses; AlN alloys' sound speed, 6% on 5 values (mark 7%) and 20% on 3 changes with doping (mark 50%); AlN alloys' static permittivity, 19% on 8 values (mark 20%); wurtzites' optical permittivity, 12% on 11 values (mark 10%) and 37% on 5 changes with doping (mark 50%), which misses.", "For AlN and its alloys alone, the sizes were off by these amounts: static permittivity −35 to +15% (9 values); constants e −13 to +24% (14 values); constants d −22 to +28% (9 values); coupling −4 to +94% (7 values); stiffness −16 to +14% (19 values); optical permittivity −6 to −3% (3 values).", "Most alloys' measured values are films' or resonators', and laboratories differ by up to about half, so that error may not all be the method's. Strained films, GaN's piezoelectric constants and hosts other than AlN, GaN and ZnO weren't checked against measurements.", "Against denser k-meshes, in three alloys, the semilocal permittivities, stiffnesses and e33 moved by 0.2% at most, and the shears' e by under 2%.", "In 8 polar cells VASP, along our DFT code's patterns of shifts, differed on average by 12.6% in the ions' part of ε33, 1.2% in e33 and 0.3% in C33.", "In 12 nitride alloys, the standard deviation between two or three quasi-random arrangements was 0 to 8% in e33, 1 to 12% in d33f and 0 to 5% in ε33."], "doubts": ["Some of these results are doubtful; see the notes after them."], "phases": {"wurtzite": {"static_permittivity_33": {"HSE06": 19.45}, "static_permittivity_11": {"HSE06": 12.18}, "optical_permittivity_33": {"HSE06": 6.5}, "optical_permittivity_11": {"HSE06": 5.9}, "e33_C_per_m2": {"HSE06": 2.0}, "e31_C_per_m2": {"HSE06": -0.14}, "e15_C_per_m2": {"HSE06": -0.16}, "d33_pm_per_V": {"HSE06": 11.5}, "d31_pm_per_V": {"HSE06": -2.9}, "d15_pm_per_V": {"HSE06": -2.1}, "d33f_pm_per_V": {"HSE06": 9.11}, "e31f_C_per_m2": {"HSE06": -0.94}, "thickness_coupling_kt2_percent": {"HSE06": 9.6}, "C33_GPa": {"HSE06": 219}, "C11_GPa": {"HSE06": 274}, "C12_GPa": {"HSE06": 115}, "C13_GPa": {"HSE06": 88}, "C44_GPa": {"HSE06": 75}, "sound_speed_along_c_km_per_s": {"HSE06": 7.23}, "gap_eV": {"r²SCAN+rVV10": 0.0, "r²SCAN": 0.01, "PBEsol": 0.0, "LDA": 0.0, "HSE06": 0.58}, "lattice_constants_A": {"r²SCAN+rVV10": [3.201, 5.101], "r²SCAN": [3.208, 5.116], "PBEsol": [3.203, 5.106], "LDA": [3.173, 5.057], "HSE06": [3.219, 5.108]}, "no_value": {"r²SCAN+rVV10": "Its gap is under 0.3 eV, so no response was calculated.", "r²SCAN": "Its gap is under 0.3 eV, so no response was calculated.", "PBEsol": "Its gap is under 0.3 eV, so no response was calculated.", "LDA": "Its gap is under 0.3 eV, so no response was calculated."}, "what_explains_them_in_r²SCAN+rVV10": {"c_over_a": 1.593, "mean_u": 0.3864, "least_and_most_buckling_of_a_column_A": [0.13, 0.72], "volume_per_cation_site_A3": 22.64, "density_g_per_cm3": 4.695, "by_element": {"Al": {"coordination": 3.9, "bond_A": 1.885, "bader_charge_e": 2.5}, "Zn": {"coordination": 3.6, "bond_A": 2.008, "bader_charge_e": 1.11}, "Mo": {"coordination": 3.8, "bond_A": 1.873, "bader_charge_e": 2.2}, "N": {"coordination": 3.7, "bond_A": 1.918, "bader_charge_e": -1.94}}, "largest_shear_stress_that_the_held_shape_leaves_GPa": 0.4}}}, "changes": {"from": "AlN, stress-free", "the wurtzite phase's static permittivity along c": {"HSE06": 10.3, "methods_agree_on_the_sign": "only one method"}, "the wurtzite phase's e33, in C/m²": {"HSE06": 0.47, "methods_agree_on_the_sign": "only one method"}, "the wurtzite phase's d33 with its plane clamped, in pm/V": {"HSE06": 5.09, "methods_agree_on_the_sign": "only one method"}, "the wurtzite phase's thickness coupling kt², in %": {"HSE06": 2.5, "methods_agree_on_the_sign": "only one method"}, "the wurtzite phase's C33, in GPa": {"HSE06": -162, "methods_agree_on_the_sign": "only one method"}}, "r²SCAN+rVV10_structure_of_the_wurtzite_phase": {"cell_A": [[9.604, 0.0, 0.0], [0.0, 11.09, 0.0], [0.0, 0.0, 10.203]], "fractional_positions": {"Al": "0.0001 0.0061 0.0071; 0.1587 0.2483 0.0002; 0.9937 0.0026 0.4983; 0.1623 0.2438 0.4979; 0.9930 0.1691 0.7532; 0.1591 0.4199 0.7511; 0.9971 0.6744 0.2590; 0.9896 0.5026 0.5027; 0.9892 0.6633 0.7532; 0.3376 0.1666 0.2573; 0.5115 0.4131 0.2548; 0.5064 0.2478 0.4832; 0.4968 0.9177 0.2547; 0.5135 0.9142 0.7481; 0.8375 0.2545 0.0023; 0.6702 0.0016 0.5000; 0.8334 0.2509 0.5041; 0.6784 0.1616 0.7452; 0.8372 0.4143 0.7503; 0.6810 0.5038 0.0028; 0.8411 0.9113 0.2536; 0.6713 0.5012 0.4915; 0.8314 0.7470 0.4981; 0.6684 0.6746 0.7512", "Zn": "0.9851 0.1609 0.2584; 0.9892 0.5048 0.9952; 0.1501 0.7485 0.0175; 0.1644 0.9210 0.2621; 0.1547 0.7535 0.4801; 0.3306 0.9821 0.0174; 0.5127 0.2450 0.0167; 0.3389 0.9991 0.4792; 0.5154 0.7400 0.0100; 0.3333 0.6891 0.2754; 0.3428 0.4976 0.4834; 0.5145 0.7583 0.4957; 0.3368 0.6777 0.6780; 0.6722 0.1736 0.2562; 0.8192 0.4119 0.2574; 0.8342 0.7391 0.0095; 0.6627 0.6687 0.2541; 0.8250 0.9064 0.7450", "Mo": "0.1623 0.4138 0.2536; 0.1588 0.9166 0.7394; 0.3326 0.1675 0.7475; 0.5005 0.4192 0.7441; 0.3355 0.4950 0.0034; 0.6701 0.0004 0.0007", "N": "0.9921 0.9975 0.1859; 0.1758 0.2555 0.1849; 0.9969 0.1681 0.4589; 0.1513 0.4094 0.4383; 0.9994 0.0071 0.6940; 0.1632 0.2514 0.6918; 0.0012 0.1692 0.9382; 0.1749 0.4086 0.9361; 0.0171 0.5013 0.1970; 0.1582 0.7488 0.2057; 0.9873 0.6576 0.4411; 0.1577 0.9276 0.4709; 0.0009 0.4973 0.6908; 0.1494 0.7574 0.7054; 0.0011 0.6664 0.9301; 0.1563 0.9267 0.9234; 0.3412 0.0096 0.2024; 0.4895 0.2546 0.2027; 0.3321 0.1833 0.4452; 0.5153 0.4103 0.4409; 0.3397 0.0026 0.7079; 0.5055 0.2481 0.6909; 0.3236 0.1765 0.9224; 0.5077 0.4193 0.9300; 0.3330 0.4899 0.1949; 0.4954 0.7616 0.1951; 0.3328 0.6677 0.4713; 0.5155 0.9280 0.4341; 0.3327 0.4855 0.6990; 0.5119 0.7578 0.7024; 0.3274 0.6435 0.9572; 0.5117 0.9261 0.9345; 0.6696 0.9910 0.1819; 0.8353 0.2525 0.1796; 0.6721 0.1671 0.4561; 0.8329 0.4136 0.4580; 0.6607 0.0063 0.6873; 0.8345 0.2511 0.6946; 0.6765 0.1651 0.9337; 0.8253 0.4096 0.9322; 0.6546 0.4962 0.1804; 0.8401 0.7527 0.2012; 0.6766 0.6588 0.4499; 0.8340 0.9175 0.4431; 0.6635 0.4982 0.6911; 0.8335 0.7386 0.6844; 0.6703 0.6544 0.9303; 0.8320 0.9310 0.9453"}}, "notes_on_the_results": {"doubts": ["In HSE06 the wurtzite phase's gap is under 0.6 eV, where a functional's error in the gap can weigh heavily on the responses.", "In the wurtzite phase our DFT code warned of changed_filling."]}, "run_times": ["one phase's search with PET-MAD, and its r²SCAN+rVV10 relaxations in our DFT code, 2 runs (96 atoms): 230 to 495 s each on 8 vCPUs (AMD EPYC, Intel Xeon).", "r²SCAN+rVV10 relaxations and responses to fields and strains, for 1 phase, in our DFT code (96 atoms): 341 s on 16 vCPUs (Intel Xeon).", "the phases relaxed again in r²SCAN, in our DFT code, with steps from PET-MAD (96 atoms): 49 s on 8 vCPUs (AMD EPYC).", "r²SCAN relaxations and responses to fields and strains, for 1 phase, in our DFT code (96 atoms): 72 s on 16 vCPUs (AMD EPYC).", "the phases relaxed again in PBEsol, in our DFT code, with steps from PET-MAD (96 atoms): 199 s on 8 vCPUs (Intel Xeon).", "PBEsol relaxations and responses to fields and strains, for 1 phase, in our DFT code (96 atoms): 89 s on 16 vCPUs (Intel Xeon).", "the phases relaxed again in LDA, in our DFT code, with steps from PET-MAD (96 atoms): 102 s on 8 vCPUs (AMD EPYC).", "LDA relaxations and responses to fields and strains, for 1 phase, in our DFT code (96 atoms): 23 s on 16 vCPUs (AMD EPYC).", "HSE06 relaxations and responses to fields and strains, for 1 phase, in our DFT code (96 atoms): 9,146 s on 16 vCPUs (AMD EPYC)."]}